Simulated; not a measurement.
{"formula": "Zn2Ti3O8", "space_group": "P4_332", "property": "Seebeck coefficient against doping and temperature", "of": {"carriers": "holes"}, "method": {"name": "Boltzmann equation at a constant relaxation time, on r²SCAN's bands with spin–orbit coupling", "program": "The DFT code and BoltzTraP2 26.3.1", "known_error": "In our only tests with gaps over 1 eV in r²SCAN, on three oxides and TiCoSb, whose gaps reach 2.2 eV, it fell short of all 14 measured coefficients, typically by a third. Our checks add no k-points between the lines that a note describes, so a value can occasionally be off by several times what they show, above all where many bands cross near an edge, as in a supercell."}, "notes": ["Each mass is that of one parabolic band with as many holes and the same conductivity or Seebeck coefficient.", "While one sign of carrier conducts, the coefficient depends on how the relaxation time changes with energy, and not on its length. The second set of values has scattering in proportion to the density of states, which in doped crystals missed measurements by more, nearly always falling short, and sometimes had the wrong sign.", "Doping only moves the Fermi level in the static crystal's bands, which is crude at 10²¹ per cm³. Phonon drag and polarons are left out, and whether the crystal can be so doped or so heated isn't calculated.", "The remaining notes are on the crystal's structure and ground state.", "In a wide-gap oxide of Ti, V, Nb, Ta, Mo or W, the gap in r²SCAN is typically 0 to 15% below the measured edge of absorption, by our tests."], "caution": "Some of these results are doubtful; see the notes after them.", "values": {"net_doping_per_cm3": [1e+18, 1e+19, 1e+20, 1e+21], "seebeck_coefficient_microvolt_per_K": {"300 K": [717, 519, 322, 135], "600 K": [796, 597, 399, 205], "900 K": [838, 639, 441, 245]}, "seebeck_coefficient_with_scattering_by_density_of_states_microvolt_per_K": {"300 K": [669, 471, 273, 83], "600 K": [751, 553, 355, 162], "900 K": [803, 605, 407, 212]}, "conductivity_over_relaxation_time_1e18_per_ohm_m_s": {"300 K": [0.0079, 0.079, 0.78, 6.5], "600 K": [0.0047, 0.047, 0.46, 4.2], "900 K": [0.0033, 0.033, 0.33, 3.1]}, "fermi_level_below_the_valence_band_top_eV": {"300 K": [-0.16, -0.1, -0.04, 0.03], "600 K": [-0.38, -0.26, -0.14, -0.02], "900 K": [-0.62, -0.45, -0.27, -0.08]}, "conductivity_mass_in_electron_masses": {"300 K": [3.6, 3.6, 3.6, 4.3], "600 K": [6.0, 6.0, 6.1, 6.8], "900 K": [8.5, 8.5, 8.6, 9.2]}, "seebeck_mass_in_electron_masses": {"300 K": [5.7, 5.7, 5.6, 5.2], "600 K": [5.2, 5.2, 5.2, 5.0], "900 K": [4.8, 4.8, 4.8, 4.7]}, "highest_power_factor_over_relaxation_time_1e10_W_per_m_K2_s": {"300 K": 13, "600 K": 17, "900 K": 18}, "doping_at_that_power_factor_per_cm3": {"300 K": 6e+20, "600 K": 1e+21, "900 K": 1e+21}, "seebeck_coefficient_at_that_power_factor_microvolt_per_K": {"300 K": 179, "600 K": 205, "900 K": 245}, "gap_of_these_bands_eV": 3.13}, "structure": {"cell": {"a": 8.375}, "sites": [["Zn", "8c", 0.2565, 0.2565, 0.2565], ["Ti", "12d", 0.125, 0.3628, 0.8872], ["O", "8c", 0.3916, 0.3916, 0.3916], ["O", "24e", 0.1071, 0.1397, 0.3911]], "relaxed_in": "r²SCAN", "starting_structure": "a calculated one from the Open Quantum Materials Database"}, "ground_state": {"method": "r²SCAN", "program": "dft", "energy_above_hull_meV_per_atom": 0, "magnetic_order": "none"}, "notes_on_the_results": {"notes": ["The bands have a gap of 3.13 eV, against a gap of 3.13 eV without spin–orbit coupling.", "Within 0.3 eV of their top, the valence bands have maxima at Γ (one valley, shared by 3 bands), at M (3 valleys, 0.10 eV lower), at X (3 valleys, in one spin–orbit branch, 0.14 eV lower), at M (3 valleys, 0.15 eV lower) and further off at other points. Valleys with a barrier of under 15 meV between them count as one. Where the coupling parts the spins, a valley that is named for a point may lie beside it. Where two bands cross, the interpolation can make the crossing look like a valley.", "The sums count the calculated bands' states within 1.2 eV of the band edges, with BoltzTraP2's limit on the Fermi function's argument (fd._FD_XMAX) set to 60. For the second set, our script finds the mean squared velocity at each energy in bins of 0.005 meV, on up to eight randomly shifted k-meshes.", "BoltzTraP2 interpolated the bands from 113 k-points that symmetry leaves distinct, and misses further points near the edges by about 1 meV. The crystal's lattice planes lie up to 8.4 Å apart, so each k-point near a band edge was put on a line of 20 across the zone, at right angles to those planes. As a check, the sums were repeated with lines of half as many, with other random shifts. That changes the given tables of Seebeck coefficients and conductivities by 2% or less, with a coefficient's size taken as at least 86 μV/K and at most 500.", "The highest power factor is sought among the dopings of 10¹⁷ to 10²¹ per cm³ that give the coefficient the carriers' own sign, and leave the Fermi level within 0.5 eV of the gap. At 600 and 900 K it is still rising at one of those limits.", "The remaining notes are on the crystal's structure and ground state.", "Learned potentials relaxed some other structures of this formula and put them higher, and DFT didn't calculate them, so one may still be lower."]}, "run_times": {"this_property": ["r²SCAN+SOC single point with band energies, 2 runs (52 atoms, 3×3×3 k-mesh): 56 s (bands at 10 k-points) and 2.5 min (bands at 37 k-points) on 16 vCPUs (AMD EPYC).", "r²SCAN+SOC single point with band energies, 2 runs (52 atoms, 3×3×3 k-mesh, bands at 48 k-points): 6.2 to 6.9 min each on 16 vCPUs (Intel Xeon).", "BoltzTraP2, band interpolation and Boltzmann transport, 2 runs (52 atoms, 118 bands): 73 s (48 irreducible k-points) and 90 s (113 irreducible k-points) on 4 vCPUs (Intel Xeon).", "BoltzTraP2, band interpolation and search for valleys (52 atoms, 118 bands, 23 irreducible k-points): 2 s on 4 vCPUs (Intel Xeon).", "Together these used 4.6 vCPU-hours."]}}